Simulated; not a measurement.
{"formula": "Sb2Te2Se", "space_group": "R-3m", "property": "band gap under pressure", "method": {"name": "r²SCAN+rVV10, from cells of slightly less and more volume with the shape and atoms relaxed, at 0 K", "program": "dft", "known_error": "In our tests of r²SCAN on nine mostly stiff crystals without moments, the gap's dE/d ln V was on average 1.0 eV from the measured one and its dE/dP 7 meV per GPa, though a soft crystal's error per GPa can be many times that."}, "notes": ["Its molecules, chains or layers are only weakly bound to one another, so the modulus, and any slope per GPa, is rough.", "The remaining notes are on the crystal's structure and ground state.", "The ground state's two gaps alone don't show whether spin–orbit coupling has inverted the bands.", "Without spin–orbit coupling, a narrow gap in r²SCAN+rVV10 of a compound of Sb, Te, Hg or Tl can be too wide as well as too narrow.", "With spin–orbit coupling a gap in r²SCAN+rVV10 is usually too narrow, unless the bands are inverted, so it needn't be nearer the real one than the gap without."], "caution": "Some of these results are doubtful; see the notes after them.", "values": {"gap_slope_with_pressure_meV_per_GPa": -144, "gap_slope_with_log_volume_eV": 4.05, "least_direct_gap_slope_with_log_volume_eV": 4.05, "hydrostatic_bulk_modulus_GPa": 28.1}, "structure": {"cell": {"a": 4.199, "c": 30.501}, "sites": [["Sb", "6c", 0, 0, 0.3919], ["Te", "6c", 0, 0, 0.218], ["Se", "3a", 0, 0, 0]], "relaxed_in": "r²SCAN+rVV10", "starting_structure": "a measured one from the Crystallography Open Database"}, "measured": ["The measured bulk modulus is 44 ± 2 GPa, with its pressure derivative fixed at 4, at room temperature, by x-ray diffraction under pressure (Zhao et al., Physical Chemistry Chemical Physics, 2017).", "Crystals usually soften as they warm, so a modulus that is measured at room temperature tends to lie below the true one at 0 K."], "ground_state": {"method": "r²SCAN+rVV10", "program": "dft", "energy_above_hull_meV_per_atom": 0, "band_gap_eV": 0.19, "band_gap_with_spin_orbit_eV": 0.08, "magnetic_order": "none"}, "notes_on_the_results": {"notes": ["With 1% less and more volume (steps of 0.01 in ln V), and the shape and atoms relaxed, the pressure changes by +0.29 and −0.27 GPa, which is a bulk modulus of 28.1 GPa. Each 1% of volume changes a by 0.16% and c by 0.69%.", "The r²SCAN+rVV10 gap changes by −41 meV when squeezed and by +41 meV when stretched, so dE/d ln V is 4.05 eV and dE/dP is −144.1 meV per GPa.", "The gap stays direct, so the least direct gap has nearly the same slope.", "Spin–orbit coupling more than halves the gap in r²SCAN+rVV10, so these values, which leave it out, may be far off.", "The remaining notes are on the crystal's structure and ground state.", "Learned potentials relaxed some other structures of this formula and put them higher, and DFT didn't calculate them, so one may still be lower."]}, "run_times": {"this_property": ["r²SCAN+rVV10 relaxation in a fixed cell, 5 runs (5 atoms, 338 k-points): from 6 s (1 step) to 21 s (3 steps) on 16 vCPUs, summing to 63 s.", "r²SCAN+rVV10 single point with band energies, 3 runs (5 atoms, 169 k-points, bands at 88 k-points): 9 to 13 s each on 4 vCPUs (AMD EPYC), summing to 32 s.", "Together these used 19 vCPU-minutes."]}}